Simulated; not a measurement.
{"formula": "TlAgZrSeS2", "space_group": "P2_1/m", "property": "spin–orbit splittings at the band edges", "method": {"name": "r²SCAN with spin–orbit coupling", "program": "dft", "known_error": "In our tests on 11 semiconductors with no atom heavier than tellurium, r²SCAN's split-off energies were typically 5% under the measured ones (in Carrier and Wei, arXiv:cond-mat/0403409), while its gaps are usually too narrow, and its spin splittings have had only one test against measurement (Sakano et al., arXiv:1205.3005)."}, "notes": ["The bands, and so the gap, were made self-consistent with spin–orbit coupling, with no atom moved.", "The crystal has an inversion, which with time reversal keeps every level twofold, so no band's spins are split.", "Coordinates of k are in the reciprocal axes of the conventional cell.", "The remaining notes are on the crystal's structure and ground state.", "r²SCAN puts Cu's and Ag's filled d levels too high, so such a compound's gap is typically 0.6 to 1.1 eV too narrow, and can close."], "structure": {"cell": {"a": 8.364, "b": 3.851, "c": 9.548, "beta": 108.28}, "sites": [["Tl", "2e", 0.268, 0.25, 0.2391], ["Ag", "2e", 0.4324, 0.25, 0.8905], ["Zr", "2e", 0.8178, 0.25, 0.3483], ["Se", "2e", 0.7699, 0.25, 0.0589], ["S", "2e", 0.3743, 0.25, 0.6179], ["S", "2e", 0.9614, 0.25, 0.6348]], "relaxed_in": "r²SCAN", "starting_structure": "a calculated one from the Open Quantum Materials Database"}, "values": {"r²SCAN_gap_without_the_coupling_eV": 0.83, "r²SCAN_gap_with_the_coupling_eV": 0.82, "valence_top_at": "Γ", "conduction_bottom_at": "near k = (0.1, 0, 0.27)", "valence_spin_splitting_meV": 0, "valence_spin_splitting_coefficient_α_eV_Å": 0, "conduction_spin_splitting_meV": 0, "conduction_spin_splitting_coefficient_α_eV_Å": 0}, "ground_state": {"method": "r²SCAN", "program": "dft", "energy_above_hull_meV_per_atom": 0, "magnetic_order": "none"}, "notes_on_the_results": {"notes": ["Without the coupling, neither edge is a threefold level that lies clear of the other bands, so no split-off energy is given."]}, "run_times": {"this_property": ["r²SCAN+SOC single point with band energies (12 atoms, 48 k-points, with a search for the band edges over many further k-points): 12 s on 16 vCPUs (AMD EPYC)."]}}